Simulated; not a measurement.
{"formula": "Nb2FeAu", "space_group": "P4/mmm", "property": "optical response and colour of a metal", "method": {"name": "r²SCAN", "program": "dft", "known_error": "In our tests on 21 metals, its reflectance near 633 nm missed the measured one by 4 percentage points in the median, but by 19 to 28 in copper, TiN and AuAl₂, and in an earlier test by 38 in VN."}, "notes": ["The spectrum is that of independent particles, without local fields or spin–orbit coupling. The free electrons' damping isn't calculated, but taken as 0.1 eV. The transitions between bands are smeared by 0.1 eV, and their lifetimes, which would smooth peaks and dips, are left out.", "A reflectance is a flat surface's at normal incidence, and the colour is that of its mirror reflection in daylight. They and ε are means over polarisations. The film is free-standing and has that mean ε, and the sunlight is AM1.5G. The sphere is far smaller than the wavelength, and a value for a range is a mean over photon energy.", "The lowest plasmon is taken as the first energy at which ε₁ rises through zero with an ε₂ under 2, or under 5 if that zero is sharp. The strongest peak of energy loss can lie far higher. Over 8 eV ε₁ often grazes zero, so the plasmon can be many eV wide, and another zero could have counted. Its energy hasn't been tested against measurement.", "The remaining notes are on the crystal's structure and ground state.", "r²SCAN puts the magnetic metals Cr, Fe and Co too low in energy beside many of their compounds, so one that has been made can seem unstable, most of all where that element is among its competing phases.", "r²SCAN can give a metal moments that are too large, or that the real one lacks, and can choose the wrong order."], "caution": "Some of these results are doubtful; see the notes after them.", "structure": {"cell": {"a": 2.91, "c": 7.6}, "sites": [["Nb", "2g", 0, 0, 0.218], ["Fe", "1c", 0.5, 0.5, 0], ["Au", "1d", 0.5, 0.5, 0.5]], "relaxed_in": "r²SCAN", "starting_structure": "a calculated one from the Alexandria database"}, "values": {"unscreened_plasma_energy_of_free_electrons_eV": 4.51, "polarisation_of_plasmon_and_onset": "across c", "lowest_plasmon_eV": 12.75, "interband_onset_eV": null, "reflectance_percent": {"450 nm": 54, "550 nm": 59, "633 nm": 60, "650 nm": 61}, "permittivity_at_633_nm": {"ε1": -4.9, "ε2": 22}, "interband_ε2": {"0.5 eV": 129, "0.75 eV": 85, "1 eV": 54, "1.25 eV": 38, "1.5 eV": 34, "2 eV": 23, "3 eV": 18, "5 eV": 10}, "plasmonic_quality_−ε1/ε2_at_633_nm": 0.22, "colour_CIELAB": {"L*": 81, "a*": 0, "b*": 4, "C*": 4}, "sunlight_absorbed_by_an_opaque_piece_percent": 34, "daylight_through_a_10_nm_film_percent": 20, "width_of_hyperbolic_range_eV": null, "absorption_of_a_small_sphere_in_water_um2_per_um3": {"400 to 700 nm": 13, "700 to 1350 nm": 3.5}, "mean_interband_ε2_from_800_to_2500_nm": 63}, "ground_state": {"method": "r²SCAN", "program": "dft", "energy_above_hull_meV_per_atom": 112, "magnetic_order": "antiferromagnetic"}, "notes_on_the_results": {"notes": ["The free electrons' plasma energy is 4.51 eV (4.9 across c and 3.7 along c). The plasmon is given for light polarised across c, where the crystal conducts best. With the transitions between bands, the lowest plasmon lies at 12.75 eV, where that polarisation's ε₁ rises through zero and ε₂, with the free electrons' part, is 1.7.", "For light polarised across c, the ε₂ of the transitions between bands is already over 1 at 0.3 eV, the lowest energy that is looked at, so no onset is given. A clear window, in which it stays under 1 just above the plasmon, is looked for only where the plasmon lies under 5 eV.", "At 633 nm, depending on the polarisation, the reflectance runs from 55 to 65%, a contrast of 9 points by the unrounded values.", "The absorption of a small sphere of it in water has no strong, clear peak between 0.5 and 5 eV, but rises to 49 μm² per μm³ by 5 eV. The sphere's plasmon needs ε₁ near −3.5 and a small ε₂.", "From 2.36 eV to 3.04 eV, ε₁ is negative for one polarisation and positive for another, and that is the widest of several such stretches. But to count as hyperbolic it has to be larger in size than ε₂ in both, and no such range is 0.05 eV wide. Within that stretch it comes nearest at 2.48 eV, where ε is −5.7 + 19i across c and 1.0 + 18i along c.", "r²SCAN puts the filled d bands of Au too high, so any transitions from them begin too low, in a true metal by some tenths of an eV. These are the figures of the magnetic order that is given, and can change much with that order. The plasma energy and colour can be far off if the moments are false. Its magnetic order, with its orbitals, has less symmetry than the structure, and so adds to any difference between polarisations. Domains, or warmth, would average that part out.", "The order of its spins splits polarisations that the structure makes alike, so its contrast between polarisations and any hyperbolic range may owe something to that order, and aren't given as values.", "The remaining notes are on the crystal's structure and ground state.", "In its magnetic order, a distortion strains the crystal by up to 1.1%, which is averaged out in the structure that is given."]}, "run_times": {"this_property": ["r²SCAN single point with independent-particle optics (8 atoms, 2,048 k-points, 134 bands, k·p interpolation between the k-points, spin-polarised): 4.6 min on 16 vCPUs (Intel Xeon)."]}}